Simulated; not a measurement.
{"step": "(CH3)2NNH2* → N(CH3)2* + NH2*", "covered_by": "F*, 12 in the cell, or 11.6 a nm²", "face": "Ir(111)", "about": "Part of a network of reactions for the thermal atomic layer deposition of Ir on itself. The slab was cut from the crystal at rev-vdW-DF2's lattice (a = 3.859 Å), and is 11.1 Å thick, with its lowest 67% of atoms held. In rev-vdW-DF2's tests of this slab with Cl, CO and an adatom, a finer k-mesh than the energies' moved an energy of adsorption by up to 0.02 eV (1.0%), a wider cell (where the site was the same) by 0.05 eV (2.3%), and more held layers by 0.06 eV (2.9%), where the percentages are of those energies' mean size.", "method": "Plane-wave PAW DFT in our DFT code. rev-vdW-DF2 made the structures and vibrations, from starts that learned potentials proposed, and r²SCAN+rVV10, optB88-vdW and RPBE are single points on those structures. optB88-vdW is close kin to rev-vdW-DF2, so their agreement shows little. RPBE has no dispersion, so it binds large fragments too weakly, to the slab and to each other. A star marks what is adsorbed. Energies are electronic, with no zero-point energy unless they say so. PET-MAD ran with D3 dispersion. The slab is Ir96, with its lowest 64 atoms held, in a cell of 1.03 nm² by 27.5 Å, with a dipole correction. Its k-mesh is 2×2 shifted for structures and 3×3 shifted for energies, which are extrapolated from a Gaussian smearing of 0.2 eV. Each energy had a search for lower electronic states. rev-vdW-DF2's also tested for a magnet, and the other methods have spin only where it found one. In a bond or a structure the slab's atoms are marked (s) and the layer's (l), and z is from the slab's highest atom under the layer alone. Atoms count as bonded within 1.22 times the sum of their covalent radii plus 0.1 Å, and hollows of different stacking aren't told apart. Wavenumbers are with the slab held still, so by the reduced mass the stretch of a bond to one of its atoms is too low, by up to about half where that atom is much the lighter. The layer is held still too, so the stretch of a heavy atom's bond to one of its light atoms can be several times too low. The layer's copies are spectators, and whatever the equation names is added to them. Every structure has that same count, which stay whole on the slab but are arranged anew, and its energy is taken against the layer alone, as its own search arranged it, which needn't be the lowest way. What is added can squeeze the spectators into the rest of a small cell, which can cost more than on a wide face at this coverage. Only a metal atom that is added, bare or in a complex, may bond to spectators, and not if one of its ligands is their like. Any other bond to one counts as another species, and so as another step. Whether such a layer would form, or last at a process's temperature, isn't tested here. Each reactant and product is at its lowest found, in a cell of its own with the whole layer.", "the_layer_alone_in_rev-vdW-DF2": {"copies_by_their_bonds": {"F to 1 Ir": 12}}, "search": "The learned potential PET-MAD began 18 scans and 40 guesses with the bonds half made, tried tops in 64 further arrangements of the spectators, and refined the lowest. DFT tried 2 of its lowest paths, and a lower one may exist. Moves between sites, of the spectators too, are taken to be faster than the step.", "known_errors": ["Against 15 barriers of small molecules on Ru, Rh, Ir and NiAl, derived from measurements (three are those of functionals that match molecular beams, one of them RPBE), the mean absolute error was 0.41 eV (46% of the mean size) in rev-vdW-DF2, 0.50 (55%) in r²SCAN+rVV10, 0.35 (39%) in optB88-vdW and 0.16 (18%) in RPBE. On average rev-vdW-DF2 put the 7 from the gas 0.56 eV (77%) too low, the 5 splittings on the surface 0.29 eV (31%) too low and the 3 recombinations 0.28 eV (22%) too high. In rev-vdW-DF2, 29 differences between them of over 0.2 eV (0.87 on average) were 58% off, and 86% had the right sign. So rev-vdW-DF2 missed our pass mark (0.2 eV and 25%, with differences under 50% off and 85% right in sign). RPBE met it. Trends between faces are barely tested. No measured case had a halogen, a precursor or a large ligand, or was on Mo or a silicide.", "That check is of clean faces. Among spectators only two values were checked, water's binding among O on Ru and CO's barrier to burning among O on Rh (with 0.44 of a layer, against the measured 0.5), and the mean absolute error was 0.18 eV (20% of the mean size) in rev-vdW-DF2, 0.33 (37%) in r²SCAN+rVV10, 0.18 (21%) in optB88-vdW and 0.27 (30%) in RPBE. These are too few for a pass.", "A lower arrangement may exist. A fragment that is no step's reactant has seldom had such a start.", "Of 161 random states and tops on covered faces, a search twice as long from another seed found one lower by over 0.1 eV for 29 (18%), by 1.12 eV at most, and only a higher one for 25. It found one for 1 of the 2 that had none.", "In 14 random cases with no spin in the narrower cells, VASP's r²SCAN+rVV10 gave the saddles' heights over their two ends within 0.008 eV of this program's on average (1.0% of their mean size), and 0.04 eV at worst."], "outcome": "The top is a saddle that was converged on DFT's forces, with a negative curvature along its mode. DFT relaxations from its two sides gave the structures before and after it. Those could stop at 0.05 eV/Å, so either may be a shelf and no true minimum.", "top_above_the_reactants_eV": {"covered": {"rev-vdW-DF2": 0.83, "r²SCAN+rVV10": 0.95, "optB88-vdW": 0.8, "RPBE": 0.87, "range": "0.15 eV, 17% of their mean size (0.15 eV without RPBE)"}, "clean": {"rev-vdW-DF2": 0.2, "r²SCAN+rVV10": 0.29, "optB88-vdW": 0.17, "RPBE": 0.2}}, "top_above_the_free_molecule_eV": {"covered": {"rev-vdW-DF2": -3.11, "r²SCAN+rVV10": -3.53, "optB88-vdW": -3.23, "RPBE": -1.23, "range": "2.30 eV, 83% of their mean size (0.42 eV without RPBE)", "signs": "agree"}, "clean": {"rev-vdW-DF2": -1.65, "r²SCAN+rVV10": -1.91, "optB88-vdW": -1.66, "RPBE": -0.27}}, "rise_of_the_top_from_the_clean_face_eV": {"rev-vdW-DF2": -1.46, "r²SCAN+rVV10": -1.62, "optB88-vdW": -1.57, "RPBE": -0.96, "range": "0.66 eV, 47% of their mean size (0.16 eV without RPBE)", "signs": "agree"}, "rates": {"about": "By transition-state theory, at kT/h over the highest in free energy of the top and the two sides, with no tunnelling, diffusion or count of equivalent paths. Where two fragments meet, a constant is per site, and is to be multiplied by both coverages. The adsorbate's atoms vibrate harmonically on a rigid slab, with imaginary modes and those under 50 cm⁻¹ raised to that, which understates the entropy of what is loosely bound. They leave out the layer's own vibrations and the entropy of its arrangements. The products apart have no energy here, so no rise to them is counted.", "°C": [200, 300, 400], "forward": {"rev-vdW-DF2_zero_point_change_to_the_top_eV": -0.18, "rev-vdW-DF2_prefactor_over_the_top_at_300_°C_per_s": "1.7e+13", "log10_rate_constant_per_s": {"rev-vdW-DF2": [6.2, 7.5, 8.5], "r²SCAN+rVV10": [4.9, 6.5, 7.6], "optB88-vdW": [6.5, 7.8, 8.7], "RPBE": [5.7, 7.1, 8.1], "range": [1.6, 1.3, 1.1], "range_without_RPBE": [1.6, 1.3, 1.1]}}, "from_the_gas": {"about": "Of an ideal gas that is trapped at every collision, and then either leaves or takes this step, on 15 sites a nm². It assumes a free way to where the path begins, which may be a ready hole in the layer, so the real chance may be orders of magnitude lower.", "collisions_per_site_and_s_at_10_Pa": [10000.0, 9500.0, 8700.0], "log10_chance_per_collision_if_the_way_in_is_free": {"rev-vdW-DF2": [0.0, 0.0, 0.0], "r²SCAN+rVV10": [0.0, 0.0, 0.0], "optB88-vdW": [0.0, 0.0, 0.0], "RPBE": [0.0, 0.0, 0.0], "range": [0.0, 0.0, 0.0], "range_without_RPBE": [0.0, 0.0, 0.0]}}}, "in_rev-vdW-DF2": {"apart": {"(CH3)2NNH2*": "N to 1 Ir (×2)"}, "along_the_path": {"before": {"eV_against_the_top_on_the_structures_mesh": -0.81, "parting_N5–N10_Å": 1.49, "bonded": "N to 1 Ir (×2)"}, "top": {"eV_against_the_top_on_the_structures_mesh": 0.0, "parting_N5–N10_Å": 2.76, "bonded": "N to 1 Ir (×2)"}, "after": {"eV_against_the_top_on_the_structures_mesh": -0.03, "parting_N5–N10_Å": 3.1, "bonded": "N to 1 Ir (×2); H to 1 Ir"}}, "at_the_top": {"bonds_to_the_slab_Å": {"N5–Ir(s)": [1.96], "N10–Ir(s)": [1.9]}, "own_bonds_Å": {"C1–N5": 1.46, "N5–C6": 1.44}, "bader_charge_e": 0.31, "bader_charges_e": {"C1": 0.3, "N5": -0.84, "C6": 0.33, "N10": -0.88}, "work_function_eV": {"the_layer_alone": 8.29, "with_it": 6.62}, "wavenumbers_cm-1": "56i 156 176 191 234 259 286 317 339 351 358 540 582 675 857 892 947 1007 1031 1087 1179 1265 1354 1369 1373 1396 1420 1427 2513 2708 2918 2975 2990 3131 3214 3377", "to_the_nearest_spectators_Å": ["H11–F(l) 1.85", "H2–F(l) 1.96", "H2–F(l) 2.12"], "structure_Å": "C1 0.00 0.00 3.27; H2 0.76 0.74 3.01; H3 0.50 -0.93 3.58; H4 -0.63 0.36 4.10; N5 -0.87 -0.31 2.14; C6 -2.01 -1.09 2.53; H7 -2.09 -1.23 3.61; H8 -1.95 -2.14 2.08; H9 -2.97 -0.64 2.16; N10 -1.90 2.24 1.97; H11 -2.82 2.29 2.45; H12 -1.08 2.63 2.46; Ir(s) -0.57 -0.14 0.21; Ir(s) -1.89 2.20 0.07; F(l) -4.59 2.20 1.92; F(l) 0.88 2.36 1.91; F(l) 2.33 -0.14 1.89"}}, "doubts": ["The barrier to getting through the layer from the gas has no estimate here, and may be what limits this step."], "run_times": ["a search for a fragment's layers with the learned potential PET-MAD (118 atoms): 2,085 s on 16 vCPUs (AMD EPYC).", "anneals by molecular dynamics, and relaxations with a learned potential, and not DFT (108 atoms): 127 s on one shared H100.", "relaxations with a learned potential, and not DFT (108 atoms): 1 s on one shared H100.", "rev-vdW-DF2 relaxation of a slab in our DFT code, 5 runs (108 atoms): 71 to 156 s each on 16 vCPUs (AMD EPYC).", "rev-vdW-DF2 single point on a slab in our DFT code, with a search for lower electronic states, 3 runs (108 to 120 atoms): 63 to 798 s each on 16 vCPUs (AMD EPYC, Intel Xeon).", "a search for a fragment's poses with the learned potential PET-MAD (108 atoms): 702 s on 16 vCPUs (AMD EPYC).", "a search for a step's saddles with the learned potential PET-MAD, 2 runs (108 to 120 atoms): 1,346 to 2,058 s each on 16 vCPUs (AMD EPYC).", "a search for a fragment's poses among spectators with the learned potential PET-MAD (120 atoms): 628 s on 16 vCPUs (AMD EPYC).", "rev-vdW-DF2 search for a saddle and its ends in our DFT code, with the learned potential PET-MAD choosing the steps (120 atoms): 1,166 s on 16 vCPUs (Intel Xeon).", "r²SCAN+rVV10 single point on a slab in our DFT code, with a search for lower electronic states, 2 runs (108 to 120 atoms): 305 to 1,043 s each on 16 vCPUs (AMD EPYC, Intel Xeon).", "optB88-vdW single point on a slab in our DFT code, with a search for lower electronic states, 2 runs (108 to 120 atoms): 67 to 170 s each on 16 vCPUs (AMD EPYC, Intel Xeon).", "RPBE single point on a slab in our DFT code, with a search for lower electronic states, 2 runs (108 to 120 atoms): 52 to 126 s each on 16 vCPUs (AMD EPYC, Intel Xeon).", "rev-vdW-DF2 force constants of an adsorbate by finite differences in our DFT code, 2 runs (120 atoms): 1,004 to 1,621 s each on 16 vCPUs (AMD EPYC, Intel Xeon)."]}